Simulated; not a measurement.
{"formula": "La3NbO7", "space_group": "Cmcm", "property": "lattice thermal conductivity", "of": {"temperature_K": 300}, "method": {"name": "harmonic phonons by finite displacements in r²SCAN", "program": "Our DFT code for the forces and phonopy 4.13 for the interpolation, with our own scripts for the force constants and sums", "known_error": "In our tests of r²SCAN, 11 of 136 crystals with a measured structure had an imaginary mode, and in 7 crystals whose lowest mode was at 20i to 73i cm⁻¹, VASP's lay within 9 cm⁻¹ of it."}, "notes": ["Wavevectors q are in the reciprocal axes of the conventional cell.", "The remaining notes are on the crystal's structure and ground state.", "A measured crystal that otherwise matches it is reported with a distortion to a lower symmetry, which the calculated one lacks.", "In a wide-gap oxide of Ti, V, Nb, Ta, Mo or W, the gap in r²SCAN is typically 0 to 15% below the measured edge of absorption, by our tests."], "caution": "Some of these results are doubtful; see the notes after them.", "values": {"conductivity_W_per_m_K": null}, "structure": {"cell": {"a": 11.194, "b": 7.56, "c": 7.785}, "sites": [["La", "4a", 0, 0, 0], ["La", "8g", 0.2257, 0.3004, 0.25], ["Nb", "4b", 0, 0.5, 0], ["O", "4c", 0, 0.435, 0.25], ["O", "8g", 0.1301, 0.0254, 0.25], ["O", "16h", 0.1244, 0.3149, 0.534]], "relaxed_in": "r²SCAN", "starting_structure": "a calculated one from the Materials Project"}, "ground_state": {"method": "r²SCAN", "program": "our DFT code", "energy_above_hull_meV_per_atom": 0, "magnetic_order": "none"}, "notes_on_the_results": {"notes": ["No conductivity was calculated, since the Boltzmann equation needs every phonon to be real.", "There are imaginary modes at 4 of the 6 wavevectors that were calculated. The lowest calculated mode is 61i cm⁻¹ at the zone-boundary point q = (1, 0, 0). It has 67% of its kinetic energy on La and 25% on O, and moves the atoms mostly along b. La moves furthest. So the crystal would distort at 0 K, unless zero-point motion prevents it. Heat can make such a structure stable, which harmonic phonons can't show."]}, "run_times": {"this_property": ["Our DFT code, r²SCAN single point (22 atoms, 4×4×4 k-mesh): 11 s on 4 vCPUs (AMD EPYC).", "Our DFT code, r²SCAN single point, 90 runs: from 10 s (22 atoms, 4×4×4 k-mesh) to 76 s (44 atoms, 32 k-points) on 16 vCPUs, summing to 49 min.", "Our DFT code, r²SCAN DFPT permittivity and Born charges with their ground state (22 atoms, 36 k-points, 192-point k-mesh for the field's response in a reduced basis): 5.4 min on 16 vCPUs (AMD EPYC).", "phonopy, phonon spectrum and thermal properties from given force constants (22 atoms): 5 s on 4 vCPUs (AMD EPYC).", "phonopy, phonon density of states from given force constants (22 atoms): 3 s on 4 vCPUs (AMD EPYC).", "Together these used 15 vCPU-hours."]}}